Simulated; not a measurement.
{"formula": "Ba4Ti11O26", "space_group": "P1", "property": "orbital make-up of the electronic states", "method": {"name": "r²SCAN, with Löwdin's projections of the states", "program": "our DFT code", "known_error": "In our tests on 61 crystals, our DFT code and VASP agreed within 0.05 eV on a centre and 1 point on a share nine times in ten, but another choice of orbitals often changes a share by 10 to 60% of itself, and typically moves a centre by 0.1 eV, or by 0.3 for an early metal's d and 0.7 for a metal's p."}, "notes": ["Our DFT code projects the states on free atoms' orbitals, made orthogonal by Löwdin's method, and our own script averages over energy, so counts and shares are approximate.", "A shell's centre is the mean energy of the middle 80% of its filled states, over all its element's atoms, and its marks are the means around their 10% and 90% points. Its count includes its share of the bonds, so a formally empty shell has one too.", "What a shell has below the lowest energy that is counted, as in the 2s bands of N, O and F, is left out, so its count can be short.", "Energies are from the valence-band top, and states are counted down to −12 eV, or −17 for Ba 5p. A shell may have gaps between its marks, so its centre is a mean and needn't be a level. Weight in a distant band can pull a mark far out, and the centre too.", "The shares of the highest filled and the lowest empty state are means over any states that are degenerate with them. Those within 0.3 eV can differ, since a flatter band nearby can outweigh that state.", "The rest of the states lies in shells that aren't named, such as most elements' outer s, or in no orbital, as between the atoms. Most metals' empty p shells aren't projected on, so their neighbours' counts and shares take in part of that weight.", "The empty d shell of Ba is projected on for the shares, and not for the counts.", "The d shell of Ba is wide enough to take in part of the neighbours' states, so its weight in the filled states can be too high.", "These states are calculated without spin–orbit coupling, which would split Ba 5p.", "The remaining notes are on the crystal's structure and ground state.", "In a wide-gap oxide of Ti, V, Nb, Ta, Mo or W, the gap in r²SCAN is typically 0 to 15% below the measured edge of absorption, by our tests."], "caution": "The crystal's structure or ground state is in some doubt; see the notes after the results.", "structure": {"cell": {"a": 7.769, "b": 7.886, "c": 9.938, "alpha": 91.8, "beta": 113.01, "gamma": 104.22}, "sites": [["Ba", "1a", 0, 0, 0], ["Ba", "1a", 0.1627, 0.798, 0.4339], ["Ba", "1a", 0.5135, 0.9904, 0.0004], ["Ba", "1a", 0.6832, 0.7987, 0.4357], ["Ti", "1a", 0.041, 0.5591, 0.7904], ["Ti", "1a", 0.1557, 0.2394, 0.6748], ["Ti", "1a", 0.2349, 0.6603, 0.127], ["Ti", "1a", 0.3424, 0.4285, 0.4612], ["Ti", "1a", 0.3741, 0.3995, 0.0114], ["Ti", "1a", 0.4549, 0.1422, 0.3256], ["Ti", "1a", 0.5479, 0.5709, 0.7954], ["Ti", "1a", 0.6503, 0.2376, 0.6721], ["Ti", "1a", 0.843, 0.4253, 0.4583], ["Ti", "1a", 0.8507, 0.4028, 0.0109], ["Ti", "1a", 0.9528, 0.1406, 0.3227], ["O", "1a", 0.0328, 0.0519, 0.5282], ["O", "1a", 0.0934, 0.3872, 0.4763], ["O", "1a", 0.1059, 0.4229, 0.9874], ["O", "1a", 0.1617, 0.7554, 0.9326], ["O", "1a", 0.2218, 0.1618, 0.8493], ["O", "1a", 0.2239, 0.1773, 0.3409], ["O", "1a", 0.2826, 0.4999, 0.803], ["O", "1a", 0.3049, 0.5651, 0.3143], ["O", "1a", 0.3487, 0.9048, 0.2291], ["O", "1a", 0.3955, 0.2408, 0.1456], ["O", "1a", 0.4095, 0.3001, 0.6545], ["O", "1a", 0.4582, 0.6211, 0.115], ["O", "1a", 0.4684, 0.6308, 0.6014], ["O", "1a", 0.5314, 0.0482, 0.524], ["O", "1a", 0.5847, 0.3776, 0.4704], ["O", "1a", 0.5935, 0.4145, 0.9676], ["O", "1a", 0.6493, 0.78, 0.89], ["O", "1a", 0.7216, 0.1649, 0.8478], ["O", "1a", 0.7217, 0.1772, 0.3461], ["O", "1a", 0.7829, 0.4999, 0.8015], ["O", "1a", 0.812, 0.5632, 0.3306], ["O", "1a", 0.8547, 0.9266, 0.2346], ["O", "1a", 0.8853, 0.2496, 0.1446], ["O", "1a", 0.9158, 0.3058, 0.6661], ["O", "1a", 0.973, 0.6416, 0.6161], ["O", "1a", 0.982, 0.6253, 0.115]], "relaxed_in": "r²SCAN", "starting_structure": "a calculated one from the Materials Project"}, "values": {"filled_shells": {"Ba 5p": {"electrons_per_atom": 5.9, "centre_eV": -10.16, "lower_mark_eV": -10.4, "upper_mark_eV": -9.2}, "Ti 3d": {"electrons_per_atom": 2.0, "centre_eV": -2.74, "lower_mark_eV": -4.1, "upper_mark_eV": -1.0}, "O 2p": {"electrons_per_atom": 4.9, "centre_eV": -1.95, "lower_mark_eV": -3.8, "upper_mark_eV": -0.4}}, "shares_within_0.3_eV_of_the_valence_band_top_percent": {"O 2p": 93, "Ti 3d": 4, "Ba 5d": 1, "the rest": 2}, "shares_within_0.3_eV_of_the_conduction_band_bottom_percent": {"Ti 3d": 88, "O 2p": 9, "Ba 5d": 1, "the rest": 2}, "shares_of_the_highest_filled_state_percent": {"O 2p": 94, "Ti 3d": 3, "the rest": 2}, "shares_of_the_lowest_empty_state_percent": {"Ti 3d": 91, "O 2p": 7, "Ba 5d": 1, "the rest": 1}}, "ground_state": {"method": "r²SCAN", "program": "our DFT code", "energy_above_hull_meV_per_atom": 35, "magnetic_order": "none"}, "notes_on_the_results": {"notes": ["The highest energy at which Ba 5p holds most of the states is −9.84 eV, and the next band begins 5.20 eV above that.", "The remaining notes are on the crystal's structure and ground state.", "Another structure of this formula, one from the Materials Project in space group P1 too but with its atoms arranged differently, lies 12 meV per atom below the crystal."]}, "run_times": {"this_property": ["Our DFT code, r²SCAN single point with density of states, 2 runs (41 atoms, 48 k-points, 384-point k-mesh for the density of states): 7.9 to 8.8 min each on 16 vCPUs (AMD EPYC).", "Of these, the runs added for the analysis of the shells (methods run: r²SCAN) used 2.3 vCPU-hours.", "Of these, the runs added for the analysis of the band edges (methods run: r²SCAN) used 2.1 vCPU-hours.", "A calculation may also rest on runs that weren't added for it."]}}